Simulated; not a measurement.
{"formula": "NpS2", "space_group": "Fm-3m", "property": "refractive index and optical absorption", "method": {"name": "r²SCAN by independent particles, moved to HSE06's gap, without excitons, local fields, phonons or spin–orbit coupling", "program": "dft", "known_error": "We have no test on magnets, and in our tests on 54 other crystals with direct gaps over 1.2 eV, it missed the refractive index measured below the gap by 3% on average."}, "notes": ["Spin–orbit coupling, which is left out, splits a partly filled f shell, and may change the gap and this spectrum markedly.", "The onsets share the error of HSE06's gap. We have no test on such magnets, and in our tests on four magnetic dioxides of actinides HSE06 missed the measured gap by 0.3 eV on average.", "The remaining notes are on the crystal's structure and ground state.", "A partly filled 5f shell has several states in r²SCAN, and a calculation can end in one that is up to 0.1 eV per atom above the lowest, with another gap and another ranking of the magnetic orders.", "The ground state's moments on neptunium are the spins alone, without the orbital moments that spin–orbit coupling brings. The real moments on neptunium, and their order, may be quite different, or they may vanish.", "r²SCAN puts the filled 5f levels of neptunium too high and the empty ones too low, so the real gap may be much wider than r²SCAN's.", "With spin–orbit coupling a gap in r²SCAN is usually too narrow, so it needn't be nearer the real one than the gap without.", "r²SCAN can choose the wrong magnetic order, or give one to a crystal that really has none."], "caution": "Some of these results are doubtful; see the notes after them.", "values": {"refractive_index_at_long_wavelengths": 2.8, "electronic_permittivity": 7.87, "refractive_index_at_589_nm": 3.12, "abbe_number": null, "onset_of_direct_absorption_at_1_per_μm_eV": 2.48, "onset_above_band_gap_eV": 0.59, "onset_of_direct_absorption_at_10_per_μm_eV": 2.71, "direct_absorption_at_589_nm_per_μm": 0, "efficiency_of_an_ideal_solar_cell_0.5_μm_thick_by_direct_absorption_percent": 9.6}, "structure": {"cell": {"a": 6.493}, "sites": [["Np", "4a", 0, 0, 0], ["S", "8c", 0.25, 0.25, 0.25]], "relaxed_in": "r²SCAN", "starting_structure": "a calculated one, made by putting other elements into a structure from the Materials Project or the Crystallography Open Database and relaxing it with the learned potential PET-OMat"}, "ground_state": {"method": "r²SCAN", "program": "dft", "energy_above_hull_meV_per_atom": 21, "magnetic_order": "ferromagnetic"}, "notes_on_the_results": {"notes": ["Every transition is moved up by 1.40 eV, which makes the least direct gap 2.39 eV, as in HSE06. The band gap in HSE06 is 1.89 eV, and without phonons nothing is absorbed between the two.", "The transition across r²SCAN's least direct gap, at L, is forbidden or nearly so: its Kane energy 2|p|²/m is under 0.01 eV. The first transition at that point whose mean Kane energy is 1 eV or more lies 2.68 eV higher.", "Up to 9 eV, the mean ε₂, smoothed by 0.1 eV, has peaks of 7.8 at 3.2 eV, 7.2 at 4.2 eV, 12 at 5.2 eV and 10 at 8.6 eV.", "The index rises by 0.5832 from 656 to 486 nm, for an Abbe number of 3.6, which doesn't count, since the crystal absorbs at or near those wavelengths.", "Sunlight (AM1.5G) offers 17.2 mA/cm² above the band gap of 1.89 eV, of which a film 500 nm thick on a mirror, with no reflection at its front, absorbs 6.6 by direct transitions. With only the radiative loss of a perfect absorber with that gap, a film's efficiency would be 9.6%. With so indirect a gap a real film also absorbs with a phonon's help, as silicon does, and could be far more efficient. That is as uncertain as the absorption near the edge.", "The shift exceeds the gap that it corrects, so the strength of the absorption near the edge is uncertain. Where that absorption is strong, the index is uncertain too, even at long wavelengths. In a magnet one shift for all transitions is crude, and those within an ion's own shell, which colour many such crystals, are missing. With Np, spin–orbit coupling could lower the edge by anything from almost nothing to about 1.2 eV, and no value from this spectrum is corrected for that. If p, d or f levels of Np form a band edge, spin–orbit coupling mixes them, which can brighten a weak or forbidden transition, though not one that parity forbids. r²SCAN misplaces the f levels of Np, so the transitions from or to them are unreliable."]}, "run_times": {"this_property": ["HSE06 single point with band energies, 2 runs (3 atoms, 5×5×5 k-mesh, bands at 7 k-points, spin-polarised): 39 to 46 s each on 16 vCPUs (Intel Xeon).", "PBEsol+U single point, 2 runs (3 atoms, 4×4×4 k-mesh, spin-polarised): 4 to 5 s each on 4 vCPUs (Intel Xeon).", "PBEsol+U search for the lowest filling of the orbitals (3 atoms, 4×4×4 k-mesh, spin-polarised, light settings): 15 s on 4 vCPUs (Intel Xeon).", "r²SCAN single point with independent-particle optics, 2 runs (3 atoms, 8×8×8 k-mesh, spin-polarised): 15 s (1 k-point for the optics, 18 empty bands) and 69 s (26 empty bands, k·p interpolation between the k-points) on 4 vCPUs (Intel Xeon).", "Together these used 30 vCPU-minutes."]}}